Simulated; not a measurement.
{"formula": "BaCdS2", "space_group": "Pnma", "property": "effective masses", "method": {"name": "r²SCAN+rVV10 without spin–orbit coupling or phonons, as the bare bands' conductivity masses, averaged over each edge's carriers at 300 K", "program": "The DFT code and BoltzTraP2 26.3.1", "known_error": "In our tests against HSE06 with spin–orbit coupling, r²SCAN's mean masses were 8% off for the electrons of 12 semiconductors and 13% off for the holes of nine, which were mostly too light."}, "notes": ["A carrier's mass is the harmonic mean over directions.", "The distance to the next band is the least at one k-point, among the states within 0.1 eV of the edge.", "The remaining notes are on the crystal's structure and ground state.", "The gap in r²SCAN+rVV10 is typically 20 to 30% too narrow, by our tests."], "caution": "The crystal's structure or ground state is in some doubt; see the notes after the results.", "values": {"electron_mass_mₑ": 0.35, "electron_masses_by_direction_mₑ": {"along b": 0.29, "along a": 0.33, "along c": 0.46}, "electron_density_of_states_mass_mₑ": 0.34, "effective_density_of_conduction_states_at_300_K_per_cm3": 4.9e+18, "conduction_bottom_at": "Γ", "distance_to_the_next_conduction_band_eV": 0.24, "hole_mass_mₑ": 0.98, "hole_masses_by_direction_mₑ": {"along a": 0.38, "along c": 4.5, "along b": 4.6}, "hole_density_of_states_mass_mₑ": 1.9, "effective_density_of_valence_states_at_300_K_per_cm3": 6.8e+19, "valence_top_at": "Γ", "distance_to_the_next_valence_band_eV": 0.0}, "structure": {"cell": {"a": 7.245, "b": 4.188, "c": 13.873}, "sites": [["Ba", "4c", 0.1296, 0.25, 0.142], ["Cd", "4c", 0.3866, 0.25, 0.8915], ["S", "4c", 0.1113, 0.25, 0.7452], ["S", "4c", 0.233, 0.25, 0.4762]], "relaxed_in": "r²SCAN+rVV10", "starting_structure": "a calculated one from the Materials Project"}, "ground_state": {"method": "r²SCAN+rVV10", "program": "dft", "energy_above_hull_meV_per_atom": 12, "magnetic_order": "none"}, "notes_on_the_results": {"notes": ["The remaining notes are on the crystal's structure and ground state.", "The crystal's relaxation moved far from the starting structure.", "Learned potentials relaxed some other structures of this formula and put them higher, and DFT didn't calculate them, so one may still be lower."]}, "run_times": {"this_property": ["r²SCAN+rVV10 single point with band energies, 6 runs (16 atoms, 24 k-points): from 12 s (bands at 32 k-points) to 52 s (bands at 320 k-points) on 16 vCPUs (AMD EPYC), summing to 2.6 min.", "BoltzTraP2, band interpolation and Boltzmann transport (16 atoms, 6 bands, 605 irreducible k-points): 12 s on 4 vCPUs (AMD EPYC).", "Together these used 43 vCPU-minutes."]}}